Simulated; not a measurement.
{"formula": "Fe2Ni5Rh", "space_group": "Pbam", "property": "relaxed structure and formation energy", "method": {"name": "r²SCAN", "program": "dft", "known_error": "On magnetic metals in our tests, it missed measured formation enthalpies by 0.08 eV per atom and volumes by 2% on average. Its competing phases and elements may have used any of our builds. Put on one zero, their energies agreed within 0.13 meV per atom in nine of ten, but about one magnetic run in fifty ended in another state."}, "notes": ["A learned potential took the relaxation's first steps, and DFT finished it. No distortion of lower symmetry was looked for, except any that an order of spins or orbitals brings, so the crystal may be unstable against one.", "The hull is built from a list of measured and predicted phases of these elements, in the same method. Most of those were relaxed by a learned potential and then loosely by DFT, which in a few left the potential's cell as it was.", "In our tests the cohesive energies of 22 transition metals missed by 0.4 eV per atom on average, and a compound carries its elements' errors in proportion.", "The states at the Fermi level are averaged over about 0.1 eV.", "A label such as Ni1 counts that element's sites, in the structure's order.", "The formation energy is relative to ferromagnetic bcc Fe, ferromagnetic fcc Ni and fcc Rh.", "Our list of phases has no other structure of this formula, so none was compared.", "r²SCAN puts the magnetic metals Cr, Fe and Co too low in energy beside many of their compounds, so one that has been made can seem unstable, most of all where that element is among its competing phases. In our tests, the formation energies of CoSb, Co₂P, Zr₂Co, HfCo₂, FeGe, FeSi and Cr₃Si lay about 0.1 to 0.2 eV per atom above measured ones, but those of Pt's alloys with Cr or Fe (CrPt₃, FePt, FePt₃ and Fe₃Pt) lay about as far below.", "The calculation leaves out spin–orbit coupling, which is strong on Rh, and can change or remove the moments, and with them the order and any gap.", "r²SCAN can give a metal moments that are too large, or that the real one lacks, and can choose the wrong order."], "structure": {"cell": {"a": 5.073, "b": 10.128, "c": 3.54}, "sites": [["Fe", "4g", 0.2473, 0.1279, 0], ["Ni", "2b", 0, 0, 0.5], ["Ni", "4g", 0.2405, 0.8716, 0], ["Ni", "4h", 0.0066, 0.2478, 0.5], ["Rh", "2d", 0, 0.5, 0.5]], "relaxed_in": "r²SCAN", "before_relaxation": {"source": "a calculated one from the Alexandria database", "space_group": "Pbam", "cell": {"a": 5.12, "b": 10.212, "c": 3.57}, "sites": [["Fe", "4g", 0.246, 0.1281, 0], ["Ni", "2b", 0, 0, 0.5], ["Ni", "4g", 0.241, 0.8719, 0], ["Ni", "4h", 0.005, 0.2483, 0.5], ["Rh", "2d", 0, 0.5, 0.5]]}}, "values": {"formation_energy_eV_per_atom": -0.136, "energy_above_hull_meV_per_atom": 0, "cohesive_energy_eV_per_atom": 4.89, "band_gap_eV": 0.0, "states_at_fermi_level_per_eV_per_atom": 0.43, "unenhanced_sommerfeld_coefficient_mJ_per_K2_per_mol_of_atoms": 1.01, "density_g_per_cm3": 9.28, "volume_Å3_per_atom": 11.37, "magnetic_order": "ferromagnetic", "kind_of_order_is_decided_in_this_method": true, "net_moment_μB_per_formula_unit": 10.66, "dimensions_of_bonding": 3, "is_polar": false, "nearest_neighbours_Å": {"Fe–Ni": 2.47, "Ni–Ni": 2.48, "Ni–Rh": 2.54}, "neighbours": {"Fe": "10 Ni at 2.47 to 2.60 Å and 2 Rh at 2.54 Å [cuboctahedron]", "Ni1": "6 Ni at 2.51 Å, 4 Fe at 2.53 Å and 2 Rh at 2.54 Å [cuboctahedron]", "Ni2": "4 Fe (2 at 2.47 and 2 at 2.60 Å), 6 Ni (2 at 2.48, 2 at 2.51 and 2 at 2.52 Å) and 2 Rh at 2.56 Å [cuboctahedron]", "Ni3": "4 Fe (2 at 2.47 and 2 at 2.54 Å), 7 Ni at 2.48 to 2.54 Å and 1 Rh at 2.55 Å [cuboctahedron]", "Rh": "8 Ni (2 at 2.54, 2 at 2.55 and 4 at 2.56 Å) and 4 Fe at 2.54 Å [cuboctahedron]"}, "shortest_distances_of_other_pairs_Å": {"Fe–Fe": 3.54, "Rh–Rh": 3.54}, "lowest_mixture_of_other_formulas": [{"formula": "FeNi3", "space_group": "Pm-3m", "share_of_atoms": 0.5, "formation_energy_eV_per_atom": -0.13, "structure_is_from": "the Materials Project"}, {"formula": "FeNi2Rh", "space_group": "P4/mmm", "share_of_atoms": 0.5, "formation_energy_eV_per_atom": -0.135, "structure_is_from": "Alexandria"}], "energy_above_that_mixture_meV_per_atom": -3}, "notes_on_the_results": {"notes": ["The relaxed crystal is itself among the listed phases, one from Alexandria."]}, "run_times": {"relaxation_and_ground_state": ["The learned potential PET-OMat, first guess at the structure, which DFT may not use (16 atoms): 13 s on 4 vCPUs (AMD EPYC).", "r²SCAN single point, 2 runs (16 atoms): 29 s (60 k-points, spin-polarised) and 36 s (240 k-points, light settings) on 4 vCPUs (Intel Xeon).", "r²SCAN single point, 21 runs (spin-polarised): from 17 s (16 atoms, 256 k-points, light settings) to 2.9 min (32 atoms, 135 k-points, light settings) on 16 vCPUs, summing to 17 min.", "r²SCAN relaxation, 2 runs (spin-polarised): 33 s (16 atoms, 216 k-points, 4 steps) and 58 s (32 atoms, 108 k-points, 5 steps) on 16 vCPUs (Intel Xeon).", "r²SCAN single point with band energies (16 atoms, 512 k-points, bands at 224 k-points, spin-polarised): 1.9 min on 16 vCPUs (Intel Xeon).", "Together these used 5.6 vCPU-hours."]}}